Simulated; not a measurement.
{"formula": "TlMnP3O9", "space_group": "Pnma", "property": "relaxed structure and formation energy", "method": {"name": "r²SCAN+U (U = 1.7 eV on Mn)", "program": "our DFT code", "known_error": "On oxides and halides with a U in our tests, it missed measured formation enthalpies by 0.03 eV per atom and volumes by 1% on average. Its competing phases and elements may have used any of our builds. Put on one zero, their energies agreed within 0.13 meV per atom in nine of ten, but about one magnetic run in fifty ended in another state."}, "notes": ["A learned potential took the relaxation's first steps, and DFT finished it. No distortion of lower symmetry was looked for, except any that an order of spins or orbitals brings, so the crystal may be unstable against one.", "The values with spin–orbit coupling rest on a further run, with no atom moved and the spins started along c. All the others leave it out. In our tests on six compounds, our DFT code and VASP differed by 0.01 eV per atom on average in the coupling's effect on the formation energy.", "The hull is built from a list of measured and predicted phases of these elements, in the same method. Most of those were relaxed by a learned potential and then loosely by DFT, which in a few left the potential's cell as it was.", "The energies of the metals with a U, and of O₂, F₂ and Cl₂, each have a shift that is fitted to measured formation enthalpies.", "A label such as P1 counts that element's sites, in the structure's order.", "The formation energy is relative to hcp Tl, Mn's fitted energy, black P (measured enthalpies usually start from red P or else from white P, which lies higher) and O₂'s fitted energy.", "Our list of phases has no other structure of this formula, so none was compared.", "In our tests on oxides of divalent Mn or Ni, the gap in r²SCAN with a U was mostly too narrow, by up to 1.8 eV.", "With spin–orbit coupling a gap in r²SCAN+U is usually too narrow, so it needn't be nearer the real one than the gap without.", "r²SCAN+U can choose the wrong magnetic order, or give one to a crystal that really has none."], "caution": "Some of these results are doubtful; see the notes after them.", "structure": {"cell": {"a": 9.478, "b": 7.361, "c": 12.226}, "sites": [["Tl", "4c", 0.0896, 0.25, 0.0777], ["Mn", "4c", 0.4861, 0.25, 0.7176], ["P", "4c", 0.205, 0.25, 0.5447], ["P", "8d", 0.2466, 0.0472, 0.3493], ["O", "4c", 0.1031, 0.25, 0.6353], ["O", "4c", 0.2896, 0.25, 0.3117], ["O", "4c", 0.3607, 0.25, 0.5657], ["O", "8d", 0.118, 0.051, 0.8698], ["O", "8d", 0.143, 0.5265, 0.2703], ["O", "8d", 0.169, 0.0819, 0.4643]], "relaxed_in": "r²SCAN+U (U = 1.7 eV on Mn)", "before_relaxation": {"source": "a calculated one from the Materials Project", "space_group": "Pnma", "cell": {"a": 9.612, "b": 7.451, "c": 12.389}, "sites": [["Tl", "4c", 0.0938, 0.25, 0.079], ["Mn", "4c", 0.4869, 0.25, 0.7184], ["P", "4c", 0.2063, 0.25, 0.545], ["P", "8d", 0.2455, 0.0477, 0.3492], ["O", "4c", 0.1024, 0.25, 0.6334], ["O", "4c", 0.2874, 0.25, 0.3112], ["O", "4c", 0.3605, 0.25, 0.5678], ["O", "8d", 0.1195, 0.0501, 0.8675], ["O", "8d", 0.1401, 0.5252, 0.2724], ["O", "8d", 0.1703, 0.0824, 0.4646]]}}, "values": {"formation_energy_eV_per_atom": -2.312, "energy_above_hull_meV_per_atom": 0, "band_gap_eV": 4.27, "gap_is_direct": true, "least_direct_gap_eV": 4.27, "density_g_per_cm3": 3.86, "volume_Å3_per_atom": 15.23, "magnetic_order": "antiferromagnetic", "kind_of_order_is_decided_in_this_method": false, "net_moment_μB_per_formula_unit": 0.0, "formation_energy_with_spin_orbit_eV_per_atom": -2.298, "band_gap_with_spin_orbit_eV": 3.99, "dimensions_of_bonding": 3, "is_polar": false, "nearest_neighbours_Å": {"P–O": 1.47, "Mn–O": 2.11, "Tl–O": 2.79}, "neighbours": {"Tl": "8 O at 2.79 to 3.15 Å [1 more O at 3.43 Å]", "Mn": "6 O (1 at 2.11, 2 at 2.15 and 3 at 2.20 Å) [MnO₆ octahedron, angles 83 to 100°]", "P1 and P2": "4 O at 1.47 to 1.62 Å", "O1": "1 P at 1.47 Å and 1 Mn at 2.11 Å (P–O–Mn 171°)", "O2": "2 P at 1.61 Å (135° apart) and 1 Tl at 3.15 Å", "O3": "1 P at 1.50 Å, 1 Mn at 2.20 Å (P–O–Mn 132°) and 1 Tl at 2.79 Å", "O4": "1 P at 1.49 Å, 1 Mn at 2.20 Å (P–O–Mn 137°) and 2 Tl at 2.95 and 3.03 Å", "O5": "1 P at 1.48 Å, 1 Mn at 2.15 Å (P–O–Mn 149°) and 1 Tl at 3.15 Å", "O6": "2 P at 1.61 and 1.62 Å (124° apart)"}, "shortest_distances_of_other_pairs_Å": {"Tl–Mn": 3.74}, "lowest_mixture_of_other_formulas": [{"formula": "MnP2O6", "space_group": "C2/c", "share_of_atoms": 0.643, "formation_energy_eV_per_atom": -2.427}, {"formula": "TlPO3", "space_group": "P-42_1c", "share_of_atoms": 0.357, "formation_energy_eV_per_atom": -2.075, "structure_is_from": "the Materials Project"}], "energy_above_that_mixture_meV_per_atom": -11}, "notes_on_the_results": {"notes": ["The lowest orders that were compared lie within 1 meV per magnetic atom of each other, so in this method the crystal would order only below about 10 K, if at all, unless other pairs of spins couple more strongly.", "Through its 8 O, Tl shares a face with 1 Mn, edges with 2 Tl, 2 Mn and 2 P, and corners with 5 P. Through its 6 O, Mn shares a face with 1 Tl, edges with 2 Tl, and corners with 6 P. Through its 4 O, P1 shares corners with 1 Tl, 2 Mn and 2 P (P–O–P 124°). Through its 4 O, P2 shares an edge with 1 Tl, and corners with 2 Tl, 2 Mn and 2 P (P–O–P 124 to 135°).", "The relaxed crystal is itself among the listed phases, one from the Materials Project, and the Materials Project or the COD lists a sample in its space group.", "The magnetic order is undecided, since the lowest states are too close to rank with confidence.", "Occupations of the d shells' natural orbitals, out of 1 for each spin, with U = 1.7 eV on Mn: Mn, majority 1.00 × 3, 0.99 × 2 and minority 0.07 × 2, 0.02 × 3.", "The band gap is direct, at the zone-boundary point k = (0.5, 0, 0.5). The valence bands are as high at the zone-boundary point k = (0, 0, 0.5), to within 0.01 eV. Here k is in the reciprocal axes of the conventional cell.", "Its band edges weren't searched for again with spin–orbit coupling, so its gap with that may be too wide."]}, "run_times": {"relaxation_and_ground_state": ["The learned potential PET-OMat, first guess at the structure, which DFT may not use (56 atoms): 12 s on 4 vCPUs (AMD EPYC).", "Our DFT code, r²SCAN+U single point, 14 runs (spin-polarised): from 15 s (56 atoms, 12 k-points, light settings) to 37 s (112 atoms, 8 k-points, light settings) on 16 vCPUs (AMD EPYC), summing to 5.2 min.", "Our DFT code, r²SCAN+U relaxation, 4 runs (56 atoms, spin-polarised): from 44 s (12 k-points, 8 steps) to 93 s (54 k-points, 2 steps) on 16 vCPUs (AMD EPYC), summing to 4.3 min.", "Our DFT code, r²SCAN+U single point with band energies, 3 runs (56 atoms, spin-polarised): from 31 s (8 k-points, bands at 13 k-points) to 1.9 min (54 k-points, bands at 61 k-points) on 16 vCPUs (AMD EPYC), summing to 3.9 min.", "Our DFT code, r²SCAN+U+SOC single point with band energies (56 atoms, 8 k-points, bands at 13 k-points): 1.7 min on 16 vCPUs (AMD EPYC).", "Together these used 4.0 vCPU-hours."]}}